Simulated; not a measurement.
{"formula": "In0.75Al0.25N", "space_group": "P6_3mc", "property": "random alloy", "of": {"alloy": "In1-xAlxN", "x": 0.25}, "method": {"name": "r²SCAN on a special quasirandom cell of 120 atoms, at 0 K and without the entropy of mixing; the gap is HSE06's without spin–orbit coupling, self-consistent on one k-point, plus what a dense mesh adds in the end members, and with degenerate band edges averaged", "program": "The DFT code, and icet 4.0 for the arrangement", "known_error": "In our tests on 14 alloys of tetrahedral semiconductors, the gap (with spin–orbit coupling, where that was calculated) was on average 0.2 eV narrower than the measured one (mostly at low temperature); and two nitrides' bowing was on average 0.4 eV too small."}, "notes": ["The distances are means over each shared site's 4 nearest atoms.", "The formation energy is relative to tetragonal In, fcc Al and N₂ molecules.", "Our list of phases has no other structure of this formula, so none was compared."], "structure": {"cell": {"a": 3.432, "c": 5.537}, "sites": [[{"In": 0.75, "Al": 0.25}, "2b", "1/3", "2/3", 0], ["N", "2b", "1/3", "2/3", 0.3795]], "relaxed_in": "r²SCAN", "starting_structure": "one between the relaxed InN and AlN, both begun in the structure of InN, which is a measured one from the Crystallography Open Database"}, "values": {"band_gap_eV": 1.52, "band_gap_with_spin_orbit_eV": 1.52, "gap_type": "direct", "valence_top_at": "Γ", "conduction_bottom_at": "Γ", "bowing_at_this_x_eV": 2.05, "end_members_gaps_in_this_structure_eV": {"InN": 0.67, "AlN": 5.6}, "mixing_energy_meV_per_atom": 44.6, "interaction_parameter_eV_per_shared_site": 0.475, "formation_energy_eV_per_atom": -0.438, "density_g_per_cm3": 6.29, "volume_Å3_per_atom": 14.12, "volume_above_vegards_law_percent": -0.3, "mean_nearest_neighbour_distances_Å": {"In–N": 2.16, "Al–N": 1.93}}, "ground_state": {"method": "r²SCAN", "program": "dft", "energy_above_hull_meV_per_atom": 45}, "notes_on_the_results": {"notes": ["The structure is the supercell's average, in InN's symmetry, and the atoms lie up to 0.36 Å from its sites. A learned potential took the relaxation's first steps, and DFT finished it."]}, "run_times": {"this_property": ["r²SCAN single point, 7 runs (4 atoms): from 1 s (1,152 k-points) to 6 s (196 k-points, spin-polarised) on 4 vCPUs, summing to 22 s.", "r²SCAN relaxation, 2 runs (4 atoms, 4 steps): 2 s (320 k-points) and 13 s (847 k-points) on 4 vCPUs.", "r²SCAN relaxation, 2 runs: 10 s (4 atoms, 4,332 k-points, 2 steps) and 7.5 min (120 atoms, 2×2×2 k-mesh, 4 steps) on 16 vCPUs.", "r²SCAN single point with band energies, 6 runs (4 atoms): from 1 s (320 k-points, bands at 3 k-points) to 9 s (847 k-points, bands at 300 k-points) on 4 vCPUs, summing to 19 s.", "r²SCAN single point with band energies (120 atoms, 1 k-point, bands at 1 k-point): 28 s on 16 vCPUs (AMD EPYC).", "The learned potential PET-MAD, first guess at the structure, which DFT may not use (4 atoms): 12 s on 4 vCPUs (Intel Xeon).", "The learned potential PET-MAD, relaxations of the shaken end members, with the choice of their supercell (120 atoms): 31 s on 4 vCPUs (Intel Xeon).", "HSE06 single point with band energies, 4 runs (4 atoms, bands at 1 k-point): from 3 s (144 k-points) to 13 s (30 k-points) on 16 vCPUs (AMD EPYC), summing to 34 s.", "icet and the learned potential PET-MAD, search for a special quasirandom structure, and its relaxation to start DFT from (120 atoms): 39 s on 4 vCPUs (Intel Xeon).", "r²SCAN+SOC single point with band energies, 2 runs (4 atoms, 30 k-points, bands at 1 k-point): 2 to 6 s each on 4 vCPUs (AMD EPYC).", "HSE06 single point with unfolded bands (120 atoms, 1 k-point, bands at 1 k-point): 12 min on 16 vCPUs (AMD EPYC).", "Together these used 5.6 vCPU-hours.", "Its runs, timed or not, include those on its pure end members."]}}